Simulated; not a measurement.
{"material": "amorphous Si₀.₈P₀.₂O₂.₁ on monolayer MoSe₂", "family": "amorphous insulators on monolayer channels", "design": {"channel": "MoSe2", "host": "Si", "guest": "P", "share": 0.2, "nitrogen": 0}, "what": "one periodic stack of amorphous Si₀.₈P₀.₂O₂.₁ and monolayer MoSe₂, with two interfaces", "formula": "Mo12H8O88P8Se24Si32", "method": "A stack is periodic, with one perfect trigonal prismatic sheet of 12 formula units between the two faces of a film of the insulator. The film was melted and quenched alone by the learned potential PET-MAD, with every mass set to 25 u, and four hydrogens on each face, which extra anions balance (two H₂O in an oxide). Restraints kept it within 21 Å, the anions apart, and each hydrogen on an anion near its face. That potential, with D3's dispersion, laid the sheet on the film and set the stack's height. Then r²SCAN+rVV10 relaxed its atoms for up to about eight steps at Γ, and r²SCAN at one other k-point lined up the sheet and the film's middle by the potentials at their atoms. The insulator's edges are medians over 6 cells of the glass alone, which PET-MAD quenched and r²SCAN relaxed. They are from PBE0 with 1/ε∞ of exact exchange, in one snapshot of PET-MAD's zero-point and 300 K vibrations. The sheet is cut from the 2H crystal, as r²SCAN+rVV10 relaxes that. Its edges are the free sheet's in HSE06, each moved as spin–orbit coupling moves r²SCAN's. The code is our DFT code, but for the crystal, the spin–orbit shifts and the glass's ε∞, which are VASP's.", "check_against_measurements": {"summary": "This method failed its check, against 20 barriers for holes by photoemission on MoS₂ and WS₂ of one or more layers. A change of insulator was 1.31 eV off (root mean square), where 0.5 was allowed and predicting no change gives 1.28. The values were 1.0 eV off, and the worst, one each of TiO₂ and ZnO, 2.5 eV. Three changes of channel on silica were 0.95 eV off, against 0.57. Six conduction edges by internal photoemission were from 0.4 eV too low to 1.4 eV too high. These figures are from before hydrogen was tethered to the anions in the melt. The channel's gap, which the barrier for electrons subtracts, is unchecked, as are the density, the permittivity and the bonds.", "properties": {}}, "caveats": ["The barriers rest on the dipoles of the film's faces, which the potential and the assumed amount of hydrogen set, and the standard errors leave that out. The potential feels no long-range field, and nothing keeps a film unpolarised. So a stack's barriers are for the film's middle, between faces whose own can differ by 2 eV. An insulator that is grown on a sheet may meet it quite differently, and its screening of the sheet's gap isn't included.", "A stack has a gap if r²SCAN gives it over 0.3 eV at its one k-point. The others are averaged in, and the mean is unsound if they are the majority.", "By our own rule, a cell is partly crystallised if its cations' strongest Bragg peak is over half a perfect crystal's. Glassy ones have 0.15 to 0.4 of it, and some lie between.", "The hybrid's gaps of these glasses can miss those of real films by about 2 eV either way. Silica's is 9.9 eV against a measured 8.9 (Afanas'ev and Stesmans, 2000).", "The quick quench leaves defects in some films, such as molecules of water, or silicon with under four anions."], "this_stack": {"electron_barrier_ev": 1.859, "hole_barrier_ev": 5.569, "r2scan_gap_at_one_k_point_ev": 2.004}, "mean_of_all_stacks": {"electron_barrier_ev": 2.487, "hole_barrier_ev": 4.941, "percent_with_a_gap": 81.25}, "partly_crystallised": false, "strongest_bragg_peak_of_the_cations": 0.304, "closest_pair_across_without_hydrogen": {"atoms": "Se–O", "angstrom": 3.08}, "hydrogens_on_no_anion": 0, "oxygens_with_two_or_more_hydrogens": 1, "silicons_with_under_four_anions": 0, "quench_ps": 13.8, "structure_from_learned_potential": {"lattice_angstrom": [[11.46, 0.0, 0.0], [-5.73, 9.924, 0.0], [0.0, 0.0, 28.26]], "sites_fractional": [["Mo", 0.1568, 0.6637, 0.0679], ["Se", 0.823, 0.3311, 0.0083], ["Se", 0.8221, 0.3297, 0.1257], ["Mo", 0.3224, 0.9966, 0.0678], ["Se", 0.9898, 0.6637, 0.0097], ["Se", 0.989, 0.6622, 0.1265], ["Mo", 0.155, 0.1638, 0.0678], ["Se", 0.8235, 0.8302, 0.0092], ["Se", 0.8215, 0.8308, 0.1265], ["Mo", 0.323, 0.4972, 0.0673], ["Se", 0.9894, 0.1644, 0.0087], ["Se", 0.9882, 0.1645, 0.1259], ["Mo", 0.4895, 0.8302, 0.0671], ["Se", 0.1569, 0.4982, 0.0087], ["Se", 0.1562, 0.4964, 0.126], ["Mo", 0.4888, 0.3304, 0.0672], ["Se", 0.1535, 0.9951, 0.0107], ["Se", 0.1559, 0.9975, 0.1267], ["Mo", 0.656, 0.664, 0.0675], ["Se", 0.3217, 0.3297, 0.0087], ["Se", 0.3223, 0.3307, 0.1257], ["Mo", 0.8226, 0.9972, 0.0673], ["Se", 0.4897, 0.6635, 0.0088], ["Se", 0.4894, 0.6642, 0.1258], ["Mo", 0.6562, 0.1638, 0.0668], ["Se", 0.3221, 0.8302, 0.0089], ["Se", 0.3241, 0.8312, 0.126], ["Mo", 0.8224, 0.4966, 0.0674], ["Se", 0.4882, 0.1632, 0.0086], ["Se", 0.4901, 0.1643, 0.1252], ["Mo", 0.9882, 0.8293, 0.0685], ["Se", 0.656, 0.4973, 0.0088], ["Se", 0.6553, 0.4968, 0.1257], ["Mo", 0.9895, 0.331, 0.0671], ["Se", 0.6563, 0.9968, 0.0085], ["Se", 0.6557, 0.9975, 0.1257], ["P", 0.2102, 0.62, 0.319], ["O", 0.4922, 0.3649, 0.5587], ["O", 0.1203, 0.7127, 0.6684], ["Si", 0.1341, 0.409, 0.7187], ["P", 0.3508, 0.9623, 0.7175], ["O", 0.9455, 0.5971, 0.7605], ["O", 0.8733, 0.5368, 0.8941], ["O", 0.7225, 0.6305, 0.3559], ["O", 0.632, 0.0177, 0.3946], ["O", 0.4877, 0.552, 0.5947], ["O", 0.4658, 0.3135, 0.2194], ["O", 0.2219, 0.5608, 0.6978], ["Si", 0.1775, 0.2462, 0.6507], ["O", 0.0671, 0.0969, 0.3194], ["O", 0.1245, 0.1045, 0.4117], ["O", 0.7577, 0.4426, 0.5835], ["O", 0.8222, 0.8903, 0.6757], ["O", 0.9905, 0.5518, 0.5276], ["Si", 0.892, 0.4362, 0.7667], ["O", 0.7139, 0.0871, 0.5342], ["O", 0.3353, 0.0528, 0.2243], ["P", 0.8258, 0.1911, 0.2789], ["O", 0.5773, 0.3464, 0.8237], ["O", 0.2576, 0.2149, 0.6914], ["O", 0.7246, 0.4725, 0.5036], ["O", 0.4842, 0.4689, 0.3143], ["Si", 0.4253, 0.1851, 0.2542], ["O", 0.0519, 0.9779, 0.5379], ["O", 0.1366, 0.9705, 0.8337], ["O", 0.5905, 0.838, 0.4616], ["Si", 0.0979, 0.1257, 0.5595], ["P", 0.8821, 0.794, 0.6877], ["Si", 0.3622, 0.3843, 0.5672], ["O", 0.1389, 0.8564, 0.5929], ["O", 0.1775, 0.7912, 0.2309], ["Si", 0.9749, 0.6904, 0.8717], ["O", 0.7043, 0.4704, 0.2792], ["O", 0.2618, 0.7045, 0.5386], ["O", 0.3668, 0.3425, 0.4502], ["O", 0.6253, 0.6711, 0.5207], ["O", 0.811, 0.6599, 0.6671], ["O", 0.756, 0.7535, 0.4392], ["O", 0.4528, 0.9547, 0.5648], ["O", 0.6293, 0.3601, 0.3525], ["O", 0.7012, 0.5651, 0.7735], ["Si", 0.3827, 0.7945, 0.5746], ["O", 0.2687, 0.0684, 0.9131], ["Si", 0.8247, 0.0471, 0.5471], ["O", 0.8014, 0.9218, 0.5141], ["O", 0.2915, 0.9717, 0.6679], ["Si", 0.6179, 0.4013, 0.7702], ["O", 0.2209, 0.5839, 0.3707], ["Si", 0.0493, 0.8395, 0.5459], ["O", 0.5647, 0.1962, 0.2744], ["O", 0.2456, 0.233, 0.543], ["O", 0.5115, 0.0144, 0.4749], ["P", 0.0773, 0.1885, 0.276], ["O", 0.7332, 0.3623, 0.751], ["O", 0.0183, 0.0283, 0.9066], ["O", 0.0837, 0.2975, 0.6767], ["O", 0.8903, 0.0776, 0.3836], ["O", 0.0758, 0.631, 0.8546], ["Si", 0.7751, 0.772, 0.3821], ["Si", 0.0064, 0.0387, 0.3723], ["O", 0.3656, 0.5838, 0.444], ["O", 0.3983, 0.071, 0.8252], ["O", 0.2187, 0.322, 0.2794], ["O", 0.0909, 0.1158, 0.6174], ["Si", 0.2606, 0.0447, 0.7978], ["O", 0.2726, 0.3235, 0.3658], ["Si", 0.7378, 0.0003, 0.3623], ["O", 0.7949, 0.1747, 0.2287], ["Si", 0.6274, 0.3657, 0.5459], ["O", 0.6012, 0.8807, 0.6573], ["Si", 0.1416, 0.8549, 0.6492], ["O", 0.5788, 0.2098, 0.5365], ["Si", 0.8507, 0.5499, 0.5418], ["O", 0.2429, 0.3845, 0.7496], ["O", 0.2676, 0.1827, 0.7827], ["O", 0.8927, 0.8003, 0.7431], ["O", 0.7437, 0.0587, 0.309], ["O", 0.334, 0.7419, 0.6272], ["O", 0.0743, 0.584, 0.3041], ["O", 0.0049, 0.4048, 0.9019], ["O", 0.3526, 0.2027, 0.3016], ["O", 0.6922, 0.8415, 0.3605], ["O", 0.9803, 0.245, 0.2918], ["O", 0.3366, 0.4747, 0.5265], ["P", 0.7217, 0.8894, 0.6373], ["O", 0.8983, 0.7089, 0.5513], ["Si", 0.5636, 0.0662, 0.5285], ["O", 0.8082, 0.0105, 0.6043], ["Si", 0.6956, 0.7981, 0.4824], ["Si", 0.3181, 0.2945, 0.7409], ["Si", 0.8594, 0.669, 0.7761], ["O", 0.3872, 0.8125, 0.4135], ["O", 0.1591, 0.6281, 0.4544], ["O", 0.4822, 0.3667, 0.7396], ["Si", 0.5309, 0.9231, 0.4362], ["O", 0.5079, 0.7687, 0.5613], ["Si", 0.1195, 0.9759, 0.8906], ["O", 0.9346, 0.8759, 0.3718], ["Si", 0.2557, 0.7027, 0.6771], ["P", 0.9648, 0.4798, 0.8708], ["O", 0.1209, 0.8059, 0.5026], ["Si", 0.2861, 0.6541, 0.4227], ["Si", 0.6791, 0.3251, 0.3023], ["O", 0.2849, 0.3654, 0.6177], ["O", 0.3453, 0.8227, 0.7159], ["O", 0.3346, 0.6824, 0.2915], ["O", 0.2346, 0.9412, 0.7534], ["Si", 0.3379, 0.3313, 0.3153], ["O", 0.0449, 0.8168, 0.907], ["Si", 0.6334, 0.4934, 0.3275], ["O", 0.159, 0.3395, 0.4481], ["O", 0.6982, 0.767, 0.6029], ["O", 0.893, 0.4041, 0.8242], ["O", 0.9985, 0.397, 0.7436], ["P", 0.5725, 0.6809, 0.5705], ["O", 0.48, 0.0773, 0.7316], ["O", 0.0317, 0.8874, 0.6721], ["O", 0.981, 0.1595, 0.5421], ["Si", 0.1325, 0.6703, 0.5061], ["O", 0.8074, 0.3012, 0.3062], ["O", 0.0467, 0.1187, 0.2309], ["O", 0.9028, 0.724, 0.8296], ["Si", 0.3098, 0.4404, 0.4717], ["Si", 0.2276, 0.2649, 0.4183], ["H", 0.5521, 0.392, 0.226], ["H", 0.2701, 0.9605, 0.2341], ["H", 0.2431, 0.7618, 0.2307], ["H", 0.109, 0.7292, 0.2524], ["H", 0.5142, 0.2519, 0.8291], ["H", 0.0424, 0.1202, 0.9006], ["H", 0.4614, 0.0666, 0.8032], ["H", 0.3426, 0.0743, 0.8946]]}, "structure_after_r2scan": {"lattice_angstrom": [[11.46, 0.0, 0.0], [-5.73, 9.924, 0.0], [0.0, 0.0, 28.26]], "sites_fractional": [["Mo", 0.1287, 0.65, 0.0745], ["Se", 0.7956, 0.3179, 0.0147], ["Se", 0.7951, 0.3175, 0.1325], ["Mo", 0.2949, 0.9836, 0.0744], ["Se", 0.9624, 0.6507, 0.0158], ["Se", 0.9619, 0.6496, 0.1334], ["Mo", 0.1278, 0.1504, 0.0743], ["Se", 0.7957, 0.8167, 0.0155], ["Se", 0.7949, 0.818, 0.1334], ["Mo", 0.2951, 0.4836, 0.0742], ["Se", 0.9619, 0.1508, 0.0151], ["Se", 0.9608, 0.1512, 0.1324], ["Mo", 0.4625, 0.8172, 0.0741], ["Se", 0.1292, 0.4845, 0.0153], ["Se", 0.1281, 0.4828, 0.1332], ["Mo", 0.4612, 0.3169, 0.074], ["Se", 0.1269, 0.9824, 0.0165], ["Se", 0.1286, 0.9843, 0.1336], ["Mo", 0.6286, 0.6508, 0.0744], ["Se", 0.2944, 0.3167, 0.0153], ["Se", 0.2943, 0.3166, 0.1331], ["Mo", 0.7952, 0.9839, 0.0739], ["Se", 0.4621, 0.6503, 0.0155], ["Se", 0.4617, 0.6504, 0.1332], ["Mo", 0.6295, 0.1507, 0.0737], ["Se", 0.295, 0.817, 0.0155], ["Se", 0.2961, 0.817, 0.1329], ["Mo", 0.7953, 0.4836, 0.074], ["Se", 0.4617, 0.1501, 0.0154], ["Se", 0.4633, 0.1507, 0.1322], ["Mo", 0.9614, 0.8166, 0.0749], ["Se", 0.6284, 0.4841, 0.0154], ["Se", 0.6286, 0.4834, 0.1327], ["Mo", 0.9618, 0.3177, 0.0737], ["Se", 0.6287, 0.9834, 0.015], ["Se", 0.6292, 0.9845, 0.1329], ["P", 0.2091, 0.5968, 0.31], ["O", 0.5015, 0.3784, 0.5536], ["O", 0.1185, 0.7123, 0.6625], ["Si", 0.1369, 0.4108, 0.7142], ["P", 0.3496, 0.9641, 0.7136], ["O", 0.9507, 0.6004, 0.7557], ["O", 0.8869, 0.5375, 0.8905], ["O", 0.7371, 0.6306, 0.3585], ["O", 0.6474, 0.0226, 0.3924], ["O", 0.4927, 0.5609, 0.5921], ["O", 0.4572, 0.3072, 0.2308], ["O", 0.2235, 0.5619, 0.692], ["Si", 0.1872, 0.2512, 0.6473], ["O", 0.0796, 0.0963, 0.3193], ["O", 0.14, 0.112, 0.4112], ["O", 0.7661, 0.4556, 0.5781], ["O", 0.8181, 0.8904, 0.6759], ["O", 0.9986, 0.5638, 0.5225], ["Si", 0.896, 0.4393, 0.7625], ["O", 0.7223, 0.0975, 0.5362], ["O", 0.3337, 0.0405, 0.2367], ["P", 0.8414, 0.1949, 0.2805], ["O", 0.588, 0.3581, 0.8223], ["O", 0.2663, 0.2207, 0.6884], ["O", 0.7316, 0.4816, 0.4981], ["O", 0.4976, 0.4702, 0.3185], ["Si", 0.429, 0.1776, 0.2626], ["O", 0.0622, 0.9896, 0.5323], ["O", 0.1564, 0.9741, 0.8347], ["O", 0.5995, 0.8417, 0.4591], ["Si", 0.1081, 0.1357, 0.5556], ["P", 0.8797, 0.7935, 0.6855], ["Si", 0.3703, 0.3956, 0.5633], ["O", 0.1422, 0.8623, 0.5881], ["O", 0.1865, 0.7841, 0.2487], ["Si", 0.9858, 0.6922, 0.8692], ["O", 0.7209, 0.4689, 0.2837], ["O", 0.2695, 0.7148, 0.5341], ["O", 0.3761, 0.3569, 0.4468], ["O", 0.6337, 0.6792, 0.5193], ["O", 0.8036, 0.6588, 0.6657], ["O", 0.7725, 0.7624, 0.44], ["O", 0.4588, 0.964, 0.5619], ["O", 0.6405, 0.3594, 0.3566], ["O", 0.7082, 0.5717, 0.7707], ["Si", 0.3883, 0.8034, 0.571], ["O", 0.2748, 0.0674, 0.9171], ["Si", 0.8342, 0.0573, 0.5469], ["O", 0.8072, 0.9309, 0.5139], ["O", 0.2863, 0.9717, 0.6646], ["Si", 0.6238, 0.4077, 0.7684], ["O", 0.2266, 0.6085, 0.3649], ["Si", 0.0571, 0.85, 0.5404], ["O", 0.5731, 0.1934, 0.2797], ["O", 0.2545, 0.245, 0.5385], ["O", 0.5289, 0.0244, 0.4727], ["P", 0.089, 0.1881, 0.2757], ["O", 0.736, 0.3662, 0.7479], ["O", 0.0297, 0.0311, 0.9036], ["O", 0.0895, 0.2993, 0.6721], ["O", 0.9036, 0.0782, 0.384], ["O", 0.086, 0.6352, 0.849], ["Si", 0.7904, 0.7746, 0.3825], ["Si", 0.0209, 0.041, 0.372], ["O", 0.3675, 0.5918, 0.4385], ["O", 0.4171, 0.0863, 0.8186], ["O", 0.2327, 0.3176, 0.2775], ["O", 0.1047, 0.1213, 0.6132], ["Si", 0.2718, 0.052, 0.7965], ["O", 0.2717, 0.3348, 0.3638], ["Si", 0.7528, 0.0014, 0.361], ["O", 0.8105, 0.188, 0.2306], ["Si", 0.6354, 0.3767, 0.541], ["O", 0.6067, 0.8952, 0.6526], ["Si", 0.1391, 0.8554, 0.6445], ["O", 0.5869, 0.2202, 0.5329], ["Si", 0.8583, 0.5611, 0.5359], ["O", 0.2457, 0.3879, 0.7455], ["O", 0.2679, 0.1845, 0.7801], ["O", 0.9012, 0.8045, 0.7402], ["O", 0.7614, 0.0554, 0.3073], ["O", 0.3372, 0.7473, 0.6231], ["O", 0.0685, 0.538, 0.2963], ["O", 0.0226, 0.407, 0.8939], ["O", 0.3624, 0.2017, 0.311], ["O", 0.7065, 0.8422, 0.3605], ["O", 0.9957, 0.2476, 0.2936], ["O", 0.3446, 0.4874, 0.5229], ["P", 0.7274, 0.8984, 0.6355], ["O", 0.9049, 0.7203, 0.5448], ["Si", 0.5732, 0.0763, 0.5266], ["O", 0.8236, 0.0192, 0.604], ["Si", 0.7064, 0.8065, 0.4812], ["Si", 0.3217, 0.2977, 0.7389], ["Si", 0.8672, 0.6729, 0.7738], ["O", 0.3986, 0.8258, 0.4114], ["O", 0.1666, 0.6397, 0.4495], ["O", 0.4859, 0.3709, 0.7387], ["Si", 0.5438, 0.9306, 0.4337], ["O", 0.5138, 0.7772, 0.5582], ["Si", 0.131, 0.9768, 0.8916], ["O", 0.9504, 0.878, 0.3728], ["Si", 0.2546, 0.7041, 0.6724], ["P", 0.9782, 0.4833, 0.8657], ["O", 0.1307, 0.8178, 0.4976], ["Si", 0.2925, 0.6668, 0.4164], ["Si", 0.6905, 0.3224, 0.3066], ["O", 0.2934, 0.3714, 0.6143], ["O", 0.3396, 0.822, 0.7122], ["O", 0.3339, 0.6391, 0.2844], ["O", 0.2402, 0.9481, 0.7511], ["Si", 0.3495, 0.3349, 0.3163], ["O", 0.0533, 0.8157, 0.9052], ["Si", 0.6465, 0.4921, 0.3303], ["O", 0.1638, 0.3452, 0.4471], ["O", 0.7027, 0.7757, 0.6011], ["O", 0.9006, 0.4087, 0.8192], ["O", 0.001, 0.3997, 0.7378], ["P", 0.5784, 0.6901, 0.5682], ["O", 0.483, 0.078, 0.7239], ["O", 0.0252, 0.8846, 0.6656], ["O", 0.9898, 0.17, 0.5405], ["Si", 0.1413, 0.6817, 0.5009], ["O", 0.8157, 0.2937, 0.3121], ["O", 0.0504, 0.1148, 0.2314], ["O", 0.9131, 0.7269, 0.8269], ["Si", 0.316, 0.4522, 0.4681], ["Si", 0.2345, 0.2741, 0.4162], ["H", 0.538, 0.3586, 0.2124], ["H", 0.2699, 0.9482, 0.2472], ["H", 0.2224, 0.7619, 0.2213], ["H", 0.091, 0.7209, 0.2482], ["H", 0.5293, 0.2638, 0.8298], ["H", 0.0613, 0.1243, 0.9104], ["H", 0.4766, 0.0837, 0.7946], ["H", 0.3487, 0.0525, 0.9107]]}, "definitions": "The barrier for holes is the channel's valence edge less the insulator's, and that for electrons is the insulator's conduction edge less the channel's. By our own rule, the glass's valence edge passes over one filled level for every 20 anions, which in oxides usually puts it 0.2 to 0.7 eV under the highest, and with nitrogen can put it further. Its conduction edge passes over up to as many empty levels that are spread over fewer than ten atoms.", "run_times": ["r²SCAN and HSE06 on the channel in our DFT code, 2 runs (3 to 12 atoms): 10 to 58 s each on 16 vCPUs (AMD EPYC).", "melt, quench and vibrations of the glass with PET-MAD, 6 runs (124 atoms): 1,257 to 6,115 s each on 4 vCPUs (AMD EPYC, Intel Xeon).", "r²SCAN relaxation of the glass in our DFT code, 6 runs (124 atoms): 129 to 330 s each on 16 vCPUs (AMD EPYC, Intel Xeon).", "levels of the glass in our DFT code, once with HSE06 and twice with dielectric-dependent PBE0, 6 runs (124 atoms): 301 to 378 s each on 16 vCPUs (AMD EPYC).", "melt and quench of the film with PET-MAD, 16 runs (136 atoms): 2,021 to 2,510 s each on 4 vCPUs (AMD EPYC).", "relaxation of the sheet on the film with PET-MAD and D3, 16 runs (172 atoms): 573 to 1,009 s each on 4 vCPUs (AMD EPYC).", "r²SCAN+rVV10 relaxation of the stack in our DFT code, 16 runs (172 atoms): 79 to 192 s each on 16 vCPUs (AMD EPYC, Intel Xeon)."]}